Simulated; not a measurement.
{"formula": "CaCd2Br6", "space_group": "C2/m", "property": "relaxed structure and formation energy", "method": {"name": "r²SCAN+rVV10", "program": "dft", "known_error": "On layered crystals in our tests, it missed measured formation enthalpies by 0.08 eV per atom and volumes by 1.9% on average. Its competing phases and elements may have used any of our builds. Put on one zero, their energies agreed within 0.13 meV per atom in nine of ten, but about one magnetic run in fifty ended in another state."}, "notes": ["A learned potential took the relaxation's first steps, and DFT finished it. No distortion of lower symmetry was looked for, except any that an order of spins or orbitals brings, so the crystal may be unstable against one.", "The hull is built from a list of measured and predicted phases of these elements, in the same method. Most of those were relaxed by a learned potential and then loosely by DFT, which in a few left the potential's cell as it was.", "A label such as Br1 counts that element's sites, in the structure's order.", "The formation energy is relative to fcc Ca, hcp Cd and solid Br₂.", "Our list of phases has no other structure of this formula, so none was compared.", "The gap of a halide in r²SCAN+rVV10 is typically 25 to 35% too narrow, by our tests."], "values": {"formation_energy_eV_per_atom": -1.456, "energy_above_hull_meV_per_atom": 9, "cohesive_energy_eV_per_atom": 2.99, "band_gap_eV": 3.55, "gap_is_direct": false, "least_direct_gap_eV": 3.64, "density_g_per_cm3": 4.59, "volume_Å3_per_atom": 29.9, "magnetic_order": "none", "dimensions_of_bonding": 2, "is_polar": false, "nearest_neighbours_Å": {"Cd–Br": 2.78, "Ca–Br": 2.87}, "neighbours": {"Ca": "6 Br (4 at 2.87 and 2 at 2.89 Å) [CaBr₆ octahedron, angles 86 to 94°]", "Cd": "6 Br (1 at 2.78, 3 at 2.79 and 2 at 2.80 Å) [CdBr₆ octahedron, angles 87 to 93°]", "Br1": "2 Cd at 2.79 Å and 1 Ca at 2.89 Å", "Br2": "3 Cd (1 at 2.78 and 2 at 2.80 Å)", "Br3": "1 Cd at 2.79 Å and 2 Ca at 2.87 Å"}, "shortest_distances_of_other_pairs_Å": {"Cd–Cd": 3.99}, "lowest_mixture_of_other_formulas": [{"formula": "CdBr2", "space_group": "P6_3mc", "share_of_atoms": 0.667, "formation_energy_eV_per_atom": -1.048, "structure_is_from": "the Materials Project"}, {"formula": "CaBr2", "space_group": "R-3m", "share_of_atoms": 0.333, "formation_energy_eV_per_atom": -2.298, "structure_is_from": "Alexandria"}], "energy_above_that_mixture_meV_per_atom": 9}, "structure": {"cell": {"a": 17.137, "b": 4.059, "c": 7.869, "beta": 100.58}, "sites": [["Ca", "2a", 0, 0, 0], ["Cd", "4i", 0.3317, 0, 0.6635], ["Br", "4i", 0.1713, 0, 0.0936], ["Br", "4i", 0.1672, 0, 0.5804], ["Br", "4i", 0.4973, 0, 0.7414]], "relaxed_in": "r²SCAN+rVV10", "before_relaxation": {"source": "a calculated one from the Alexandria database", "space_group": "C2/m", "cell": {"a": 18.159, "b": 4.135, "c": 8.303, "beta": 104.01}, "sites": [["Ca", "2a", 0, 0, 0], ["Cd", "4i", 0.3314, 0, 0.6648], ["Br", "4i", 0.1664, 0, 0.1], ["Br", "4i", 0.1716, 0, 0.5704], ["Br", "4i", 0.4922, 0, 0.7513]]}}, "notes_on_the_results": {"notes": ["Through its 6 Br, Ca shares edges with 2 Ca and 4 Cd. Through its 6 Br, Cd shares edges with 2 Ca and 4 Cd.", "The strongest bonds, judged by their lengths, form layers, and the shortest contact between those is Br–Br at 3.82 Å.", "The CaBr₂ in the mixture lies 7 meV per atom below a measured form, which is in space group Pnnm (COD 4031227).", "No moments survive from a start with parallel spins.", "The band gap is indirect, from a point near k = (0.82, 0.15, 0.35) to Γ. The least direct gap lies at Γ. Here k is in the reciprocal axes of the conventional cell."]}, "run_times": {"relaxation_and_ground_state": ["The learned potential PET-MAD, first guess at the structure, which DFT may not use (9 atoms): 16 s on 4 vCPUs (AMD EPYC).", "r²SCAN+rVV10 single point (9 atoms, 36 k-points, spin-polarised): 12 s on 4 vCPUs (Intel Xeon).", "r²SCAN+rVV10 relaxation, 2 runs (9 atoms): 6 s (36 k-points, 7 steps) and 6 s (162 k-points, 2 steps) on 16 vCPUs (AMD EPYC).", "r²SCAN+rVV10 single point with band energies (9 atoms, 36 k-points, bands at 86 k-points): 6 s on 16 vCPUs (AMD EPYC).", "r²SCAN+rVV10 single point with band energies, 3 runs (9 atoms, 36 k-points): from 15 s (bands at 30 k-points) to 26 s (bands at 49 k-points) on 4 vCPUs (Intel Xeon), summing to 58 s.", "Together these used 11 vCPU-minutes."]}}